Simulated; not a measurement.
{"formula": "AgCuNi2F8", "space_group": "Cmmm", "property": "orbital make-up of the electronic states", "method": {"name": "r²SCAN+U (U = 3 eV on Cu and 2.4 eV on Ni), with Löwdin's projections of the states", "program": "our DFT code", "known_error": "In our tests on eleven compounds of Cr to Ni, VASP's U, which acts on other orbitals than our DFT code's, gave the d states 1 to 9 points more of the valence edge, in one made the lowest empty state another band's, and moved the d states' centre up by up to 0.4 eV and the anion's p down by up to 0.6 in the five where those were compared, while another choice of orbitals often changes a share by 10 to 60% of itself."}, "notes": ["Our DFT code projects the states on free atoms' orbitals, made orthogonal by Löwdin's method, and our own script averages over energy, so counts and shares are approximate.", "A shell's centre is the mean energy of the middle 80% of its filled states, over all its element's atoms, and its marks are the means around their 10% and 90% points. Its count includes its share of the bonds, so a formally empty shell has one too.", "What a shell has below the lowest energy that is counted, as in the 2s bands of N, O and F, is left out, so its count can be short.", "Energies are from the valence-band top, and states are counted down to −12 eV. A shell may have gaps between its marks, so its centre is a mean and needn't be a level. Weight in a distant band can pull a mark far out, and the centre too.", "The U lowers the filled states of the shell that it acts on and raises the empty ones, so these figures depend on its size.", "The shares of the highest filled and the lowest empty state are means over any states that are degenerate with them. Those within 0.3 eV can differ, since a flatter band nearby can outweigh that state.", "The rest of the states lies in shells that aren't named, such as most elements' outer s, or in no orbital, as between the atoms. Most metals' empty p shells aren't projected on, so their neighbours' counts and shares take in part of that weight.", "The remaining notes are on the crystal's structure and ground state.", "r²SCAN+U can choose the wrong magnetic order, or give one to a crystal that really has none.", "Where Cu is beyond divalent, the gap and the moments can be false: r²SCAN with a U gave both to LaCuO₃, whose films are paramagnetic metals (Wang et al., arXiv:2504.07369, 2025)."], "caution": "The crystal's structure or ground state is in some doubt; see the notes after the results.", "structure": {"cell": {"a": 6.66, "b": 6.776, "c": 6.405}, "sites": [["Ag", "2a", 0, 0, 0], ["Cu", "2d", 0, 0, 0.5], ["Ni", "4l", 0, 0.5, 0.2614], ["F", "4i", 0, 0.3142, 0], ["F", "4j", 0, 0.3125, 0.5], ["F", "8o", 0.203, 0, 0.2799]], "relaxed_in": "r²SCAN+U (U = 3 eV on Cu and 2.4 eV on Ni)", "starting_structure": "a calculated one from the Alexandria database"}, "values": {"filled_shells": {"Ag 4d": {"electrons_per_atom": 9.3, "centre_eV": -2.64, "lower_mark_eV": -5.3, "upper_mark_eV": -0.7}, "Cu 3d": {"electrons_per_atom": 9.1, "centre_eV": -3.34, "lower_mark_eV": -6.0, "upper_mark_eV": -1.2}, "Ni 3d": {"electrons_per_atom": 8.1, "centre_eV": -2.51, "lower_mark_eV": -5.5, "upper_mark_eV": -1.1}, "F 2p": {"electrons_per_atom": 5.7, "centre_eV": -3.83, "lower_mark_eV": -5.9, "upper_mark_eV": -1.5}}, "shares_within_0.3_eV_of_the_valence_band_top_percent": {"F 2p": 41, "Ag 4d": 28, "Cu 3d": 23, "Ni 3d": 6, "the rest": 1}, "shares_within_0.3_eV_of_the_conduction_band_bottom_percent": {"Ag 4d": 60, "F 2p": 32, "Ni 3d": 3, "Cu 3d": 2, "the rest": 3}, "shares_of_the_highest_filled_state_percent": {"Cu 3d": 45, "F 2p": 44, "Ni 3d": 8, "Ag 4d": 1, "the rest": 1}, "shares_of_the_lowest_empty_state_percent": {"Ag 4d": 61, "F 2p": 29, "Cu 3d": 6, "the rest": 4}, "other_spins_edge_below_the_valence_band_top_eV": 0.3, "other_spins_edge_above_the_conduction_band_bottom_eV": 3.81, "top_and_bottom_have_opposite_spins": false}, "ground_state": {"method": "r²SCAN+U", "program": "our DFT code", "energy_above_hull_meV_per_atom": 50, "magnetic_order": "ferrimagnetic"}, "notes_on_the_results": {"notes": ["The remaining notes are on the crystal's structure and ground state.", "The electrons with a U may settle in several states, and this is the lowest that a search found in this cell.", "The crystal has moments on Ag, which has no U, and in our tests on such compounds so narrow a gap in r²SCAN+U was typically a seventh of HSE06's."]}, "run_times": {"this_property": ["Our DFT code, r²SCAN+U single point with density of states (12 atoms, 180 k-points, 1,296-point k-mesh for the density of states, spin-polarised): 40 s on 16 vCPUs (AMD EPYC)."]}}